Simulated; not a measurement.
{"property": "capture of carriers at a defect's level", "host": "4H-SiC", "formula": "SiC", "space_group": "P6_3mc", "defect": "Cl on a site of C next to Ga on a site of Si", "symbol": "Cl_C–Ga_Si", "level": "(+1/0)", "lies_on": "the hexagonal site of C and the hexagonal site of Si", "series": ["Capture at the levels of Cl_C–Ga_Si in 4H-SiC", "Capture at the (+1/0) level of Cl_C in 4H-SiC, alone and with a neighbouring defect", "Capture at the (+1/0) level of Ga_Si in 4H-SiC, alone and with a neighbouring defect"], "method": "Every value is calculated by DFT, and not measured, in our plane-wave PAW DFT code. Each is under its method's name: the screened hybrid HSE06; DD-r²SCAN, which is r²SCAN with a share of 1/ε∞ = 0.151 of unscreened exact exchange; the middle-range hybrid HISS; or plain r²SCAN, whose gap is too narrow. The cell has 160 sites, on r²SCAN's lattice, with a shifted 2×2×2 k-mesh and smooth cutoffs centred on 390 eV (HSE06, DD-r²SCAN, HISS and r²SCAN). Each charge's start came from a search of many sites, shapes and spins in r²SCAN and HSE06, on an earlier build. HSE06 relaxed those starts. To find two states that a downhill path joins, one charge's structure is then given the other charge and relaxed. Each method relaxed both states at those spins, and followed each along the line through the minima, with closed shells kept unpolarised. Lower electronic states were searched for at both minima's structures, and not at the other points. The points take a looser SCF tolerance than the default, which moved a test's energy by under 0.2 meV. Where the carrier leaves its orbital on the defect, the difference of the two curves is extended as a straight line. Levels have Kumagai and Oba's correction (Phys. Rev. B 89, 195205), and count from that method's own band edges. The ions beyond the cell are added, as a second vibration that a point charge displaces, to the relaxation energies, Huang–Rhys factors, light, barriers and cross-sections. Cross-sections follow Alkauskas, Yan and Van de Walle (Phys. Rev. B 90, 075202), on each method's anharmonic curves. All take HSE06's electron–phonon coupling with the bands within 26 meV of the edge, uncorrected for the cell's charge, and a point charge's Sommerfeld factor at HSE06's harmonic mean mass. That analysis is by our own code. There is no spin–orbit coupling, dispersion term, vibrational entropy or narrowing of the gap by vibrations.", "lab_check": {"result": "This kind missed most of the marks that were set before it was compared with measurements. Only its levels passed. The figures are HSE06's, mostly for Si, Ge and GaN, and no gate oxide or silicon nitride was checked.", "levels": "Passed in HSE06 and DD-r²SCAN, and missed in the other two. 55 of 57 were found, and missed by 0.13 eV on average (10% of the gap), and by up to 0.67. DD-r²SCAN's missed by 0.13, HISS's by 0.18 and r²SCAN's by 0.28. Differences within a host missed by 0.14 eV, which is 90% of their mean size, though those over 0.2 eV had the right sign in 93% of pairs. The only three in oxides (Ga₂O₃ and ZnO) were all about 0.4 eV too shallow (34 to 71% of their depth). HSE06's gaps of GaN and AlN are 8% too narrow, and the other hybrids' 5 to 16% too wide. Oxides' gaps may be further off.", "relaxation_energies": "Missed. 20 were too large by 0.17 eV on average (53% of the measured mean), as an offset and not a factor, and the other hybrids' were larger still. In GaN about 0.07 eV of that comes from how the measured ones are defined. Changes within a host were good to 28%, and those over 0.1 eV had the right sign in 96% of pairs. Ten phonon energies were 37% too low, largely as they leave out the ions beyond the cell.", "light": "Missed. All 16 energies were too low, by 0.45 eV on average (17%; DD-r²SCAN's missed by 12% and HISS's by 11%) and by up to 1.3 in ZnO, though changes over 0.2 eV within a host all had the right sign. Ten widths in GaN were within 11% on average, but their order was unreliable.", "cross_sections": "Missed badly. 30 of 44 got a value. The 16 that release under three times their relaxation energy were off by a median factor of 10, and by up to 10⁵. The other 14 were off by a median factor of about 6,000, and by up to 10¹⁰ or more, nearly all too low, as were all 7 at attractive centres.", "barriers": "Missed. The cross-sections' own had a value for only 11, which missed by 0.02 eV on average, or as much as their size. Of the 16 classical barriers on the curves, 8 were under 0.1 eV, and the rest were 0.12 to 2.3 eV. So a high barrier or a small cross-section here doesn't show that the real capture is slow."}, "known_error": "A random sample, of 69 levels of 25 defects, was repeated in HSE06 in a cell about twice as large, at one k-point. In gaps over 2 eV the levels moved by 0.3% of the gap on average, the relaxation energies by 1.5% of their mean and the barriers by 5% of theirs. In narrower gaps those were 1.3%, 7% and 27%, the last mostly in a few cases. Cross-sections typically moved under twofold, but at worst by over 10⁵ (in Ge). By the later, fuller set of those repeats, about one in nine distances between the minima, and one in seven Huang–Rhys factors, moved by 10% or more. Searching 26 crossings in all coordinates changed their barriers by about 20% of their mean, and lowered 5 by over 0.1 eV. In a small cell, VASP's HSE06 repeated 172 sums of the two relaxation energies to 0.3% of their mean in the wider gaps, and to 0.5% in the narrower. In one more it ended in another electronic state, and was 55% higher. A barrier that rests on an extended curve is rough. Searching 61 defects again, with three times the random moves, found a lower state at 7 of their 183 stable charges (4%).", "definitions": "Q is the mass-weighted distance along the straight line from the higher charge's minimum (x = 0) to the lower's (x = 1). A charge's relaxation energy is its energy at the other's structure above its own minimum. Its phonon energy is from the cell's curvature along Q about that minimum, and its Huang–Rhys factor counts the phonons in its relaxation. A barrier on the curves is the least classical energy at which the two states meet, with the carrier at its band's edge. Tunnelling or a crossing off the line can make a real activation energy far lower, and a repulsive centre's field adds to it. Marcus's is (released − λ)²/4λ, for the mean relaxation energy λ, where the two are within twofold. A capture is inverted if it releases more than the final charge's relaxation energy. Light's energies are vertical ones, between the level and that band's edge. They're given where they lie in the gap and both charges keep the carrier on the defect, and don't show that it glows. A width is at half height, for a Gaussian. It takes one vibration along the line for all those in the cell, and so is narrower than they would give wherever soft and stiff ones both take part. A cross-section is for direct capture by many phonons alone, into one final structure, and is the coefficient over √(3kT/m), with the density-of-states mass. It leaves out capture through excited or hydrogen-like states, other vibrations, Auger capture and light, so a real one can be far larger. The carrier is taken to be in its band, though many oxides trap holes by themselves. A host's atom between the sites, with an empty site beside it, has sometimes just swung aside by about 1 Å, with its bonds whole. A small v is a vacancy.", "notes_with_values_in_HSE06_unless_they_name_another_method": ["Some of these results are doubtful; see the notes after them."], "band_gap_eV": {"HSE06": 3.14, "DD-r²SCAN": 3.5, "HISS": 3.68, "r²SCAN": 2.61}, "level_above_valence_band_eV": {"HSE06": 2.51, "DD-r²SCAN": 2.69, "HISS": 2.92, "r²SCAN": 2.09}, "distance_between_the_minima_u½Å": {"HSE06": 0.95, "DD-r²SCAN": 0.96, "HISS": 0.99, "r²SCAN": 0.91}, "longest_move_of_an_atom_Å": {"HSE06": 0.12, "DD-r²SCAN": 0.12, "HISS": 0.12, "r²SCAN": 0.12}, "part_of_each_relaxation_energy_from_ions_beyond_the_cell_eV": 0.09, "states": [{"charge": 1, "net_spin_μB": 1, "structure_in_HSE06": "One Ga lies 0.38 Å from a 4-fold site of Si, with 3 C at 1.93 Å and 1 Cl at 2.36 Å. One Cl lies on a 4-fold site of C, with 3 Si at 2.22 to 2.47 Å and 1 Ga at 2.36 Å. Those two atoms are 2.36 Å apart.", "relaxation_energy_eV": {"HSE06": 0.46, "DD-r²SCAN": 0.52, "HISS": 0.57, "r²SCAN": 0.41}, "phonon_energy_meV": {"HSE06": 54, "DD-r²SCAN": 59, "HISS": 61, "r²SCAN": 53}, "Huang_Rhys_factor": {"HSE06": 7.6, "DD-r²SCAN": 8.0, "HISS": 8.7, "r²SCAN": 6.8}}, {"charge": 0, "net_spin_μB": 0, "structure_in_HSE06": "One Ga lies 0.36 Å from a 4-fold site of Si, with 3 C at 1.93 Å and 1 Cl at 2.35 Å. One Cl lies on a 4-fold site of C, with 3 Si at 2.20 to 2.59 Å and 1 Ga at 2.35 Å. Those two atoms are 2.35 Å apart.", "relaxation_energy_eV": {"HSE06": 0.31, "DD-r²SCAN": 0.36, "HISS": 0.4, "r²SCAN": 0.28}, "phonon_energy_meV": {"HSE06": 53, "DD-r²SCAN": 57, "HISS": 61, "r²SCAN": 50}, "Huang_Rhys_factor": {"HSE06": 4.8, "DD-r²SCAN": 5.5, "HISS": 5.9, "r²SCAN": 4.5}}], "electron_capture": {"reaction": "Cl_C–Ga_Si(+1) + e⁻ → Cl_C–Ga_Si(0)", "centre": "attractive", "energy_released_eV": {"HSE06": 0.63, "DD-r²SCAN": 0.81, "HISS": 0.76, "r²SCAN": 0.52}, "barrier_on_the_curves_eV": {"HSE06": "not found, as the level stops moving", "DD-r²SCAN": "not found, as the level stops moving", "r²SCAN": 0.09}, "Marcus's_barrier_eV": {"HSE06": 0.04, "DD-r²SCAN": 0.08, "HISS": 0.04, "r²SCAN": 0.02}, "emitted_light_eV": {"HSE06": 0.33, "DD-r²SCAN": 0.45, "HISS": 0.35, "r²SCAN": 0.24}, "its_width_at_0_K_eV": {"DD-r²SCAN": 0.32}, "absorbed_light_that_frees_the_carrier_eV": {"HSE06": 1.09, "DD-r²SCAN": 1.32, "HISS": 1.33, "r²SCAN": 0.93}, "doubts_on_the_cross_section": "An attractive centre often captures much faster through its hydrogen-like states. A value over 1.2e-13 cm² passes what s-wave scattering allows at 300 K, so it only shows that the capture is very fast.", "direct_multiphonon_cross_section_at_300_K_cm²": {"HISS": 5.7e-14, "r²SCAN": 1.3e-13}, "in_HSE06": {"coupling_eV_per_u½Å": 0.15, "coupling_taken_at": "Cl_C–Ga_Si(0)", "Sommerfeld_factor_at_300_K": 9.5}}, "hole_capture": {"reaction": "Cl_C–Ga_Si(0) + h⁺ → Cl_C–Ga_Si(+1)", "centre": "neutral", "energy_released_eV": {"HSE06": 2.51, "DD-r²SCAN": 2.69, "HISS": 2.92, "r²SCAN": 2.09}, "barrier_rests_on_an_extended_curve_in": "DD-r²SCAN", "Marcus's_barrier_eV": {"HSE06": "over 2.5", "DD-r²SCAN": "over 2.5", "HISS": "over 2.5", "r²SCAN": 2.19}, "emitted_light_eV": {"HSE06": 2.05, "DD-r²SCAN": 2.18, "HISS": 2.35, "r²SCAN": 1.67}, "its_width_at_0_K_eV": {"HSE06": 0.46, "DD-r²SCAN": 0.48, "HISS": 0.51, "r²SCAN": 0.44}, "absorbed_light_that_frees_the_carrier_eV": {"HSE06": 2.81, "DD-r²SCAN": 3.05, "HISS": 3.33, "r²SCAN": 2.37}, "doubts_on_the_cross_section": "In HSE06 the capture releases over three times its relaxation energy, where one vibration gives far too little, and other routes usually take over. The coupling along the line is very weak, as it is where symmetry forbids it, so other vibrations, or a band just past the edge, may carry the capture.", "direct_multiphonon_cross_section_at_300_K_cm²": {"HSE06": "under 1e-24", "DD-r²SCAN": "under 1e-24", "HISS": "under 1e-24", "r²SCAN": 1.3e-24}, "in_HSE06": {"coupling_eV_per_u½Å": 0.0036, "coupling_taken_at": "Cl_C–Ga_Si(+1)", "Sommerfeld_factor_at_300_K": 1.0}}, "agreement_between_methods": {"the_level_lies": {"in the gap's upper half": "HSE06, DD-r²SCAN, HISS and r²SCAN"}, "the_lower_barrier_on_the_curves_is": {"the electron's": "HISS and r²SCAN"}, "the_electron's_capture_is": {"inverted": "HSE06, DD-r²SCAN, HISS and r²SCAN"}, "the_hole's_capture_is": {"inverted": "HSE06, DD-r²SCAN, HISS and r²SCAN"}, "range_of_λ_among_the_hybrids_as_percent_of_its_mean": 25}, "atoms_in_HSE06": {"orbital_that_takes_the_carrier": "By Löwdin's projections at x = 0.5 and one k-point, which can make like atoms differ, it has 30% on Si3 (mostly p), and 21% on the half of the atoms that is furthest from the defect.", "bonds_and_near_distances_that_change_most_Å_from_+1_to_0": ["Si4–Si3 2.626 → 2.475", "Si5–Si3 2.613 → 2.475", "Si6–Si3 2.625 → 2.491", "Si3–Cl1 2.470 → 2.587", "C4–Si4 1.896 → 1.941", "C5–Si5 1.884 → 1.924"], "columns": "atom | place at x = 0, in Å from the defect's middle | move to x = 1, in Å | moments at x = 0 and 1, in μB | Bader charges likewise", "nearest_atoms": ["Ga1 | 0.00 0.00 -1.18 | 0.00 0.00 0.02 | 0.00 0.00 | 1.34 1.34", "Cl1 | 0.00 0.00 1.18 | 0.00 0.00 0.01 | 0.02 0.00 | -0.87 -0.86", "C1 | 0.00 -1.90 -1.48 | 0.00 0.00 0.00 | 0.00 0.00 | -2.60 -2.60", "C2 | -1.65 0.96 -1.48 | 0.00 0.00 0.00 | 0.00 0.00 | -2.61 -2.61", "C3 | 1.65 0.96 -1.48 | 0.00 0.00 0.00 | 0.00 0.00 | -2.61 -2.62", "Si1 | 1.83 1.07 1.84 | -0.01 0.00 -0.01 | 0.01 0.00 | 2.85 2.85", "Si2 | -1.83 1.06 1.84 | 0.01 0.00 0.00 | 0.01 0.00 | 2.85 2.84", "Si3 | 0.00 -2.36 1.93 | 0.00 -0.11 0.05 | 0.25 0.00 | 2.45 1.99", "Si4 | 0.00 -3.59 4.25 | 0.00 0.00 -0.07 | 0.07 0.00 | 2.83 2.80", "Si5 | 1.53 -4.46 1.73 | -0.04 0.03 0.02 | 0.06 0.00 | 2.84 2.82", "Si6 | -1.54 -4.47 1.73 | 0.04 0.03 0.02 | 0.06 0.00 | 2.84 2.82", "C4 | 0.00 -3.56 6.15 | 0.00 0.00 -0.02 | 0.01 0.00 | -2.85 -2.85", "C5 | 3.08 -5.33 1.09 | -0.01 0.01 0.01 | 0.01 0.00 | -2.86 -2.85"]}, "curves_in_HSE06": {"columns": "x | Q in u½Å | the cell's energy in eV above its own minimum, of Cl_C–Ga_Si(+1) | of Cl_C–Ga_Si(0). Brackets mark a point that the curve leaves out, as one charge's electrons are changing their state there or before it, and a dash one that wasn't obtained.", "points": ["-3.33 | -3.16 | 2.620 | –", "-2.79 | -2.65 | 1.704 | (2.299)", "-1.57 | -1.49 | 0.497 | (0.996)", "-0.64 | -0.61 | 0.111 | 0.481", "0.00 | 0.00 | 0.000 | 0.217", "0.25 | 0.24 | 0.021 | 0.133", "0.50 | 0.47 | 0.086 | 0.065", "0.75 | 0.71 | 0.200 | 0.018", "1.00 | 0.95 | 0.368 | 0.000", "1.72 | 1.64 | 1.186 | 0.193", "2.24 | 2.13 | 2.103 | 0.636", "2.77 | 2.63 | 3.356 | 1.426", "3.30 | 3.14 | 4.967 | 2.624"]}, "host_crystal": {"primitive_cell_Å": ["3.0779 0.0000 0.0000", "-1.5390 2.6655 0.0000", "0.0000 0.0000 10.0772"], "supercell_matrix": [[0, 4, 0], [2, -1, -1], [-5, -2, 0]], "nearest_image_Å": 12.3, "means_over_directions_in_r²SCAN": {"optical_permittivity": 6.64, "static_permittivity": 10.0, "mean_longitudinal_optical_phonon_meV": 121}, "masses_of_one_band_and_valley_in_HSE06": {"electron": {"density_of_states": 0.35, "harmonic_mean": 0.34}, "hole": {"density_of_states": 1.6, "harmonic_mean": 0.68}}}, "notes_on_the_results": {"notes_with_values_in_HSE06_unless_they_name_another_method": ["In HSE06 and DD-r²SCAN the level stops moving along the line before it reaches the conduction band. An excited state, which an extended curve may follow, or other motions could still take it there, so this doesn't show that electrons are captured slowly.", "In HSE06, DD-r²SCAN, HISS and r²SCAN part of the carrier's orbital lies far from the defect's middle, so its values may depend on the cell's size."]}, "run_times": ["HSE06 relaxation and search for lower electronic states in our DFT code, 3 runs (160 atoms): 22 to 29 s each on one H100.", "HSE06 in our DFT code: both charges' relaxations, the points of both curves, and the searches for lower electronic states (160 atoms): 194 s on one H100.", "HSE06 relaxation of the perfect supercell, and band edges in the primitive cell, in our DFT code (160 atoms): 12 s on one H200.", "HSE06 electron–phonon couplings with the band edges in our DFT code (160 atoms): 133 s on one H100.", "DD-r²SCAN in our DFT code: both charges' relaxations, the points of both curves, and the searches for lower electronic states (160 atoms): 279 s on one H100.", "DD-r²SCAN relaxation of the perfect supercell, and band edges in the primitive cell, in our DFT code (160 atoms): 15 s on one H100.", "HISS in our DFT code: both charges' relaxations, the points of both curves, and the searches for lower electronic states (160 atoms): 221 s on one H100.", "HISS relaxation of the perfect supercell, and band edges in the primitive cell, in our DFT code (160 atoms): 33 s on one H200.", "r²SCAN in our DFT code: both charges' relaxations, the points of both curves, and the searches for lower electronic states (160 atoms): 981 s on 32 vCPUs (Intel Xeon 6975P-C).", "r²SCAN relaxation of the perfect supercell, and band edges in the primitive cell, in our DFT code (160 atoms): 17 s on 32 vCPUs (AMD EPYC)."]}